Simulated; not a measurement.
{"formula": "Cs2PaSI5", "space_group": "I4mm", "property": "electric field gradients and quadrupole couplings", "method": {"name": "r²SCAN+rVV10", "program": "dft", "known_error": "In our tests on 74 crystals, 83 quadrupole couplings of various elements lay typically 10% from the measured ones, and within 25% four times in five, though small ones can be far off."}, "notes": ["The gradients are for atoms at rest. Vzz is the tensor's principal value of largest size. A coupling is the size of eQVzz/h, for the isotope's tabulated quadrupole moment Q (Stone, IAEA, INDC(NDS)-0833, 2021). A site's number counts its element's sites in the structure's order. The gradients are calculated with harder PAW data than usual, which can change the gradients at elements other than Pa by about a tenth.", "Spin–orbit coupling is left out, which can move the gradients at and beside Pa and I. In our tests it moved some heavy elements' by next to nothing, and Bi's in Bi₂Se₃ by over half.", "The remaining notes are on the crystal's structure and ground state.", "Few compounds of Pa have been made, so a missing competing phase is likelier than usual.", "Where empty 5f levels set the gap, that in r²SCAN+rVV10 can be far narrower than a hybrid functional's, and we haven't tested it against measurement.", "With spin–orbit coupling a gap in r²SCAN+rVV10 is usually too narrow, so it needn't be nearer the real one than the gap without."], "values": {"sites": {"Cs": {"Vzz_1e21_V_per_m2": -0.36, "asymmetry": 0.52, "isotope": "133Cs", "quadrupole_coupling_size_MHz": 0.03, "highest_NQR_line_MHz": 0.006}, "Pa": {"Vzz_1e21_V_per_m2": -15.0, "asymmetry": 0.0, "Vzz_axis": "along c (towards a neighbouring S)"}, "S": {"Vzz_1e21_V_per_m2": -5.93, "asymmetry": 0.0, "isotope": "33S", "quadrupole_coupling_size_MHz": 9.95, "highest_NQR_line_MHz": 4.98}, "I1": {"Vzz_1e21_V_per_m2": 14.1, "asymmetry": 0.0, "isotope": "127I", "quadrupole_coupling_size_MHz": 235, "highest_NQR_line_MHz": 70.4}, "I2": {"Vzz_1e21_V_per_m2": 9.83, "asymmetry": 0.71, "isotope": "127I", "quadrupole_coupling_size_MHz": 163, "highest_NQR_line_MHz": 45.4}}}, "structure": {"cell": {"a": 8.274, "c": 11.433}, "sites": [["Cs", "4b", 0, 0.5, 0], ["Pa", "2a", 0, 0, 0.2323], ["S", "2a", 0, 0, 0.0234], ["I", "2a", 0, 0, 0.4973], ["I", "8c", 0.2437, 0.2437, 0.7511]], "relaxed_in": "r²SCAN+rVV10", "starting_structure": "a calculated one from the Alexandria database"}, "ground_state": {"method": "r²SCAN+rVV10", "program": "dft", "energy_above_hull_meV_per_atom": 12, "magnetic_order": "none"}, "run_times": {"this_property": ["r²SCAN+rVV10 single point with electric field gradients (9 atoms, 5×5×5 k-mesh, 800 eV cutoff): 68 s on 16 vCPUs (Intel Xeon)."]}}